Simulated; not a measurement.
{"formula": "ErBi2O4Br", "space_group": "P4/mmm", "property": "effective masses", "method": {"name": "r²SCAN without spin–orbit coupling or phonons, as the bare bands' conductivity masses, averaged over each edge's carriers at 300 K", "program": "Our DFT code and BoltzTraP2 26.3.1", "known_error": "Without spin–orbit coupling, masses in compounds of Tl, Pb, Bi, Po or At can be far off, and in our tests on two lead chalcogenides were about four times the measured ones or more."}, "notes": ["A carrier's mass is the harmonic mean over directions.", "The distance to the next band is the least at one k-point, among the states within 0.1 eV of the edge.", "Spin–orbit coupling on its heavy atoms can change the masses markedly.", "Real 4f levels, which are left out, can lie within the gap, and then take the place of a band edge.", "The remaining notes are on the crystal's structure and ground state.", "Er is calculated as trivalent, with its 4f electrons held in the core, so their moment and levels are left out. Its PAW file is pslibrary's, regenerated with an added f projector that was set by agreement with VASP.", "The gap in r²SCAN is typically 20 to 30% too narrow, by our tests.", "With spin–orbit coupling a gap in r²SCAN is usually too narrow, so it needn't be nearer the real one than the gap without.", "The ground state's values with spin–orbit coupling are our DFT code's without it, plus the changes that VASP finds in r²SCAN, since our DFT code can't add it with our PAW files that hold 4f electrons in the core."], "caution": "The crystal's structure or ground state is in some doubt; see the notes after the results.", "values": {"electron_mass_mₑ": 0.27, "electron_masses_by_direction_mₑ": {"in the ab plane": 0.22, "along c": 0.46}, "electron_density_of_states_mass_mₑ": 0.28, "effective_density_of_conduction_states_at_300_K_per_cm3": 3.7e+18, "conduction_bottom_at": "Γ", "distance_to_the_next_conduction_band_eV": 2.05, "hole_mass_mₑ": 0.97, "hole_masses_by_direction_mₑ": {"in the ab plane": 1.1, "along c": 0.85}, "hole_density_of_states_mass_mₑ": 1.9, "effective_density_of_valence_states_at_300_K_per_cm3": 6.4e+19, "valence_top_at": "R", "distance_to_the_next_valence_band_eV": 0.72}, "structure": {"cell": {"a": 3.858, "c": 9.241}, "sites": [["Er", "1a", 0, 0, 0], ["Bi", "2h", 0.5, 0.5, 0.2666], ["O", "4i", 0, 0.5, 0.1464], ["Br", "1b", 0, 0, 0.5]], "relaxed_in": "r²SCAN", "starting_structure": "a measured one from the Crystallography Open Database"}, "ground_state": {"method": "r²SCAN", "program": "our DFT code", "energy_above_hull_meV_per_atom": 0, "magnetic_order_without_4f_moments": "none"}, "notes_on_the_results": {"notes": ["The remaining notes are on the crystal's structure and ground state.", "The ground state's band edges weren't searched for again with spin–orbit coupling, so its gap with that may be too wide."]}, "run_times": {"this_property": ["Our DFT code, r²SCAN single point with band energies, 2 runs (8 atoms, 72 k-points): 7 s (bands at 60 k-points) and 9 s (bands at 50 k-points) on 4 vCPUs (AMD EPYC).", "Our DFT code, r²SCAN single point with band energies, 4 runs (8 atoms, 72 k-points): from 5 s (bands at 320 k-points) to 10 s (bands at 251 k-points) on 16 vCPUs (AMD EPYC), summing to 29 s.", "BoltzTraP2, band interpolation and Boltzmann transport (8 atoms, 2 bands, 538 irreducible k-points): 20 s on 4 vCPUs (AMD EPYC).", "Together these used 10 vCPU-minutes."]}}